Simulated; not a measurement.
{"material": "amorphous Zr₀.₇Er₀.₃O₁.₈₅ on 4H-SiC", "family": "amorphous insulators on GaN and silicon carbide", "design": {"channel": "4H-SiC", "host": "Zr", "guest": "Er", "share": 0.3, "nitrogen": 0}, "what": "band alignment of amorphous Zr₀.₇Er₀.₃O₁.₈₅ on 4H-SiC(0001)", "method": "The line-up is the mean of 10 stacks in r²SCAN, and the insulator's edges are the median of 6 vibrating cells in dielectric-dependent PBE0. All were quenched with the learned potential PET-MAD. The channel's edges are HSE06's, with spin–orbit coupling. The code is our DFT code, but for the channel's lattice and spin–orbit shift and the permittivity, which are VASP's. The interfaces are abrupt, with no interlayer. A stack has a gap if r²SCAN gives it over 0.3 eV at its one k-point. The others are averaged in, and the barriers are unsound if they are the majority. The optical permittivity is from r²SCAN in VASP.", "check_against_measurements": {"summary": "Barriers for holes were compared with 18 photoemission values from three groups, mostly of simple oxides on GaN. A change of insulator within one group's values was 0.63 eV off, against 1.03 eV for predicting no change, but among the metal oxides alone it was hardly better than predicting no change. Barriers for electrons failed the same check (1.6 eV off, no better than no change), and oxynitrides, the interface's own dipole and the other properties are unchecked.", "properties": {"barrier for holes": {"bar": "missed, with an error in a change of 0.63 eV, where 0.5 was allowed and predicting no change gives 1.03", "least_change_taken_as_resolved": "0.65 eV"}}, "failed": {"barrier for electrons": "an error in a change of 1.63 eV, against a bar of 0.50 and 1.60 for predicting no change"}}, "known_limit": "Against 12 measured cases on GaN and SiC, ten of this method's conduction edges were within about 0.8 eV, as often high as low. MgO's was about 3 eV too low, and that of an oxide of Al and Ti 1.5 eV too high. So a change in the barrier for electrons between insulators was no better than predicting none. Where our DFT code holds a lanthanide's 4f shell in the core, it uses pslibrary's PAW files with an added f projector. That projector was set by agreement with VASP, so a repeat in VASP isn't wholly independent.", "caveats": ["The learned potential treated Er as Y. DFT has Er with its 4f shell in the core, so the edges leave out any 4f levels.", "By our own rule, a cell is partly crystallised if its cations' strongest Bragg peak is over half a perfect crystal's. Glassy ones have 0.15 to 0.4 of it, and some lie between.", "The hybrid's gaps of these glasses can miss those of real films by about 2 eV either way. Silica's is 9.9 eV against a measured 8.9 (Afanas'ev and Stesmans, 2000), and MgO's barriers on GaN are 2.3 eV for holes and 0.1 for electrons, against a measured 1.2 and 2.8 (Supardan and colleagues, 2019)."], "percent_of_stacks_with_a_gap": 100.0, "channel_gap_ev": 3.137, "values": {"electron_barrier_ev": 0.434, "hole_barrier_ev": 2.204, "insulator_gap_ev": 5.775, "density_g_cm3": 6.297, "optical_permittivity": 4.297}, "standard_errors_of_sampling": {"electron_barrier_ev": 0.111, "hole_barrier_ev": 0.103, "insulator_gap_ev": 0.128, "density_g_cm3": 0.078, "optical_permittivity": 0.063}, "partly_crystallised_but_counted_with_the_rest": {"stacks": "1 of 10", "cells_of_the_glass": "1 of 6"}, "definitions": "The barrier for holes is the channel's valence edge less the insulator's, and that for electrons is the insulator's conduction edge less the channel's. By our own rule, the glass's valence edge passes over one filled level for every 20 anions, which in oxides usually puts it 0.2 to 0.7 eV under the highest, and with nitrogen can put it further. Its conduction edge passes over up to as many empty levels that are spread over fewer than ten atoms.", "run_times": ["r²SCAN and HSE06 on the channel's crystal in our DFT code (8 atoms): 8 s on 16 vCPUs (Intel Xeon).", "melt, quench and vibrations of the glass with PET-MAD, 6 runs (97 atoms): 1,962 to 2,021 s each on 4 vCPUs (AMD EPYC).", "r²SCAN relaxation of the glass in our DFT code, 6 runs (97 atoms): 93 to 653 s each on 16 vCPUs (AMD EPYC, Intel Xeon).", "levels of the glass in our DFT code, once with HSE06 and twice with dielectric-dependent PBE0, 6 runs (97 atoms): 244 to 417 s each on 16 vCPUs (AMD EPYC, Intel Xeon).", "melt and quench of the insulator on the channel with PET-MAD, 10 runs (274 atoms): 633 to 9,001 s each on 16 vCPUs (AMD EPYC, Intel Xeon).", "r²SCAN relaxation of the stack in our DFT code, 10 runs (370 atoms): 206 to 594 s each on 16 vCPUs (AMD EPYC, Intel Xeon)."]}